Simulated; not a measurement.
{"formula": "Li4ZnTeO6", "space_group": "C2", "property": "relaxed structure and formation energy", "method": {"name": "r²SCAN", "program": "dft", "known_error": "On oxides and halides in our tests, it missed measured formation enthalpies by 0.07 eV per atom and volumes by 1% on average. Its competing phases and elements may have used any of our builds. Put on one zero, their energies agreed within 0.13 meV per atom in nine of ten, but about one magnetic run in fifty ended in another state."}, "notes": ["A learned potential took the relaxation's first steps, and DFT finished it. No distortion of lower symmetry was looked for, except any that an order of spins or orbitals brings, so the crystal may be unstable against one.", "The values with spin–orbit coupling rest on a further run, with no atom moved. All the others leave it out.", "The hull is built from a list of measured and predicted phases of these elements, in the same method. Most of those were relaxed by a learned potential and then loosely by DFT, which in a few left the potential's cell as it was.", "A label such as Li1 counts that element's sites, in the structure's order.", "The formation energy is relative to bcc Li, hcp Zn, trigonal Te and O₂ molecules.", "Our list of phases has no other structure of this formula, so none was compared.", "The gap in r²SCAN is typically 20 to 30% too narrow, by our tests."], "structure": {"cell": {"a": 5.196, "b": 8.915, "c": 5.14, "beta": 110.51}, "sites": [["Li", "2a", 0, 0, 0], ["Li", "2a", 0, 0.3248, 0], ["Li", "2a", 0, 0.6633, 0], ["Li", "2b", 0, 0.1623, 0.5], ["Zn", "2b", 0, 0.8303, 0.5], ["Te", "2b", 0, 0.4959, 0.5], ["O", "4c", 0.2285, 0.4946, 0.2751], ["O", "4c", 0.2267, 0.6509, 0.7359], ["O", "4c", 0.2342, 0.3443, 0.7356]], "relaxed_in": "r²SCAN", "before_relaxation": {"source": "a calculated one from the Open Quantum Materials Database", "space_group": "C2", "cell": {"a": 5.2, "b": 8.932, "c": 5.139, "beta": 110.42}, "sites": [["Li", "2a", 0, 0, 0], ["Li", "2a", 0, 0.3251, 0], ["Li", "2a", 0, 0.6634, 0], ["Li", "2b", 0, 0.1626, 0.5], ["Zn", "2b", 0, 0.8301, 0.5], ["Te", "2b", 0, 0.4958, 0.5], ["O", "4c", 0.2299, 0.4954, 0.2719], ["O", "4c", 0.2295, 0.6515, 0.738], ["O", "4c", 0.2347, 0.3431, 0.7386]]}}, "values": {"formation_energy_eV_per_atom": -1.871, "energy_above_hull_meV_per_atom": 0, "cohesive_energy_eV_per_atom": 4.13, "band_gap_eV": 3.57, "gap_is_direct": false, "least_direct_gap_eV": 3.69, "density_g_per_cm3": 4.72, "volume_Å3_per_atom": 9.29, "magnetic_order": "none", "formation_energy_with_spin_orbit_eV_per_atom": -1.865, "band_gap_with_spin_orbit_eV": 3.57, "least_direct_gap_with_spin_orbit_eV": 3.69, "dimensions_of_bonding": 3, "is_polar": true, "nearest_neighbours_Å": {"Te–O": 1.93, "Li–O": 2.08, "Zn–O": 2.08}, "neighbours": {"Li1, Li2 and Li3": "6 O at 2.08 to 2.32 Å [LiO₆ octahedron, uneven bonds, angles 80 to 99°]", "Li4": "6 O (2 at 2.10, 2 at 2.13 and 2 at 2.17 Å) [LiO₆ octahedron, angles 80 to 96°]", "Zn": "6 O (2 at 2.08, 2 at 2.10 and 2 at 2.14 Å) [ZnO₆ octahedron, angles 80 to 95°]", "Te": "6 O (4 at 1.93 and 2 at 1.94 Å) [TeO₆ octahedron]", "O1, O2 and O3": "1 Te at 1.93 to 1.94 Å, 1 Zn at 2.08 to 2.14 Å and 4 Li at 2.08 to 2.32 Å"}, "shortest_distances_of_other_pairs_Å": {"Li–Li": 2.9, "Li–Zn": 2.95}, "lowest_mixture_of_other_formulas": [{"formula": "Li4TeO5", "space_group": "P-1", "share_of_atoms": 0.833, "formation_energy_eV_per_atom": -1.907, "structure_is_from": "the Materials Project"}, {"formula": "ZnO", "space_group": "P6_3mc", "share_of_atoms": 0.167, "formation_energy_eV_per_atom": -1.636, "structure_is_from": "the Materials Project"}], "energy_above_that_mixture_meV_per_atom": -9}, "notes_on_the_results": {"notes": ["Through their 6 O, Li1 to Li3 each share edges with 8 Li, 2 Zn and 2 Te, and corners with 2 Li (Li–O–Li 169 to 172°), 2 Zn and 2 Te. Through its 6 O, Li4 shares edges with 6 Li, 3 Zn and 3 Te, and corners with 6 Li (Li–O–Li 169 to 172°). Through its 6 O, Zn shares edges with 9 Li and 3 Te, and corners with 6 Li. Through its 6 O, Te shares edges with 9 Li and 3 Zn, and corners with 6 Li.", "The relaxed crystal is itself among the listed phases, one from OQMD.", "No moments survive from a start with parallel spins.", "The band gap is indirect, from a point near k = (0.14, 1, −0.12) to Γ. The least direct gap lies at Γ. Here k is in the reciprocal axes of the conventional cell."]}, "run_times": {"relaxation_and_ground_state": ["The learned potential PET-MAD, first guess at the structure, which DFT may not use (12 atoms): 8 s on 4 vCPUs (AMD EPYC).", "r²SCAN single point, 3 runs (12 atoms): from 12 s (4×4×4 k-mesh) to 35 s (392 k-points) on 4 vCPUs (Intel Xeon), summing to 76 s.", "r²SCAN relaxation (12 atoms, 100 k-points, 6 steps): 25 s on 4 vCPUs (Intel Xeon).", "r²SCAN single point with band energies (12 atoms, 100 k-points, bands at 151 k-points): 7 s on 16 vCPUs (AMD EPYC).", "r²SCAN single point with band energies, 2 runs (12 atoms, 100 k-points): 16 s (bands at 10 k-points) and 19 s (bands at 37 k-points) on 4 vCPUs (Intel Xeon).", "r²SCAN+SOC single point with band energies (12 atoms, 4×4×4 k-mesh, bands at 13 k-points): 6 s on 16 vCPUs (AMD EPYC).", "Together these used 13 vCPU-minutes."]}}